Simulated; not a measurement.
{"formula": "Cs3AcU2S9", "space_group": "P-3m1", "property": "Bader charges", "method": {"name": "r²SCAN+rVV10, with Bader's analysis of the density", "program": "our DFT code", "known_error": "In our tests on over 100 crystals, our DFT code's and VASP's mean charges of an element differed by 0.01 e in the median, and by about 0.3 e at most, in perchlorates, where our DFT code's match a calculation with all the electrons."}, "notes": ["Sites are numbered by element in the order of the structure's list, and are given only where an element's atoms differ by 0.05 e or more.", "A Bader charge is not an oxidation state: in a salt it's usually smaller, and in an alloy it also counts how the atoms share the space.", "Our own script averages the atoms' charges, and gives any maximum of the density on a bond between two like atoms of a non-metal or metalloid to those atoms.", "The values leave out spin–orbit coupling.", "The remaining notes are on the crystal's structure and ground state.", "The ground state's two gaps alone don't show whether spin–orbit coupling has inverted the bands.", "With spin–orbit coupling a gap in r²SCAN+rVV10 is usually too narrow, unless the bands are inverted, so it needn't be nearer the real one than the gap without."], "caution": "The crystal's structure or ground state is in some doubt; see the notes after the results.", "values": {"mean_charges_e": {"Cs": 0.83, "Ac": 2.07, "U": 2.19, "S": -0.99}, "charges_of_unlike_sites_e": {"S1": -0.94, "S2": -1.02}, "mean_basin_volumes_Å3": {"Cs": 36.7, "Ac": 24.4, "U": 17.5, "S": 32.0}}, "structure": {"cell": {"a": 7.533, "c": 9.304}, "sites": [["Cs", "1a", 0, 0, 0], ["Cs", "2d", "1/3", "2/3", 0.3351], ["Ac", "1b", 0, 0, 0.5], ["U", "2d", "1/3", "2/3", 0.8434], ["S", "3e", 0.5, 0, 0], ["S", "6i", 0.178, 0.822, 0.6884]], "relaxed_in": "r²SCAN+rVV10", "starting_structure": "a calculated one from the Alexandria database"}, "ground_state": {"method": "r²SCAN+rVV10", "program": "our DFT code", "energy_above_hull_meV_per_atom": 57, "magnetic_order": "none"}, "notes_on_the_results": {"notes": ["The remaining notes are on the crystal's structure and ground state.", "At its size, the gap in r²SCAN+rVV10 is typically 20 to 40% too narrow, by our tests, and can be under half the real one."]}, "run_times": {"this_property": ["Our DFT code, r²SCAN+rVV10 single point with Bader charges (15 atoms, 100 k-points): 2.1 min on 4 vCPUs (Intel Xeon)."]}}